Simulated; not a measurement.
{"formula": "CaAu3Al3", "space_group": "P2_1/m", "property": "electric field gradients and quadrupole couplings", "method": {"name": "r²SCAN", "program": "dft", "known_error": "These runs use's own PAW data, which differ from the ground state's."}, "notes": ["The gradients are for atoms at rest. Vzz is the tensor's principal value of largest size. A coupling is the size of eQVzz/h, for the isotope's tabulated quadrupole moment Q (Stone, IAEA, INDC(NDS)-0833, 2021). A site's number counts its element's sites in the structure's order.", "Spin–orbit coupling is left out, which can move the gradients at and beside Au. In our tests it moved some heavy elements' by next to nothing, and Bi's in Bi₂Se₃ by over half."], "caution": "Some of these results are doubtful; see the notes after them.", "structure": {"cell": {"a": 7.844, "b": 4.55, "c": 8.515, "beta": 117.88}, "sites": [["Ca", "2e", 0.08, 0.25, 0.3524], ["Au", "2e", 0.2768, 0.25, 0.7691], ["Au", "2e", 0.6226, 0.25, 0.379], ["Au", "2e", 0.8759, 0.25, 0.9208], ["Al", "2e", 0.2661, 0.25, 0.0714], ["Al", "2e", 0.5524, 0.25, 0.6421], ["Al", "2e", 0.6287, 0.25, 0.0671]], "relaxed_in": "r²SCAN", "starting_structure": "a calculated one from the Alexandria database"}, "values": {"sites": {"Ca": {"Vzz_1e21_V_per_m2": -1.56, "asymmetry": 0.93, "isotope": "43Ca", "quadrupole_coupling_size_MHz": 1.54, "highest_NQR_line_MHz": 0.299}, "Au1": {"Vzz_1e21_V_per_m2": 19.3, "asymmetry": 0.04, "Vzz_axis": "at 79° to its shortest bond (to Al)", "isotope": "197Au", "quadrupole_coupling_size_MHz": 255, "highest_NQR_line_MHz": 128}, "Au2": {"Vzz_1e21_V_per_m2": 15.3, "asymmetry": 0.04, "Vzz_axis": "towards a neighbouring Al", "isotope": "197Au", "quadrupole_coupling_size_MHz": 202, "highest_NQR_line_MHz": 101}, "Au3": {"Vzz_1e21_V_per_m2": 25.1, "asymmetry": 0.16, "Vzz_axis": "at 72° to its shortest bond (to Al)", "isotope": "197Au", "quadrupole_coupling_size_MHz": 331, "highest_NQR_line_MHz": 166}, "Al1": {"Vzz_1e21_V_per_m2": 1.29, "asymmetry": 0.15, "isotope": "27Al", "quadrupole_coupling_size_MHz": 4.59, "highest_NQR_line_MHz": 1.37}, "Al2": {"Vzz_1e21_V_per_m2": -1.14, "asymmetry": 0.09, "isotope": "27Al", "quadrupole_coupling_size_MHz": 4.02, "highest_NQR_line_MHz": 1.21}, "Al3": {"Vzz_1e21_V_per_m2": -0.79, "asymmetry": 0.47, "isotope": "27Al", "quadrupole_coupling_size_MHz": 2.8, "highest_NQR_line_MHz": 0.807}}}, "ground_state": {"method": "r²SCAN", "program": "dft", "energy_above_hull_meV_per_atom": 73, "magnetic_order": "none"}, "notes_on_the_results": {"notes": ["By Löwdin's projections in the DFT code, Au1's d orbitals hold 9.59 electrons, and dxy + dx²−y² − (dxz + dyz)/2 − dz² is −0.06, with z along the axis of Vzz; Au2's d orbitals hold 9.59 electrons, and dxy + dx²−y² − (dxz + dyz)/2 − dz² is −0.05, with z along the axis of Vzz; Au3's d orbitals hold 9.59 electrons, and dxy + dx²−y² − (dxz + dyz)/2 − dz² is −0.06, with z along the axis of Vzz. These counts move charge from anions to cations, so they compare only between sites with like neighbours, and to about 0.03 electron. A positive imbalance makes Vzz more positive, but uneven p orbitals, which aren't counted, often outweigh it.", "The gradient at Au1, Au2 and Au3 is less sure than the known error says. Those of linear gold(I) were 11 to 38% too small, and those of square-planar gold(III) up to 1.9 mm/s off, most of all where the measured one is near zero.", "At Ca, Al1, Al2 and Al3, a coarser mesh of k-points may change the gradient by up to a quarter, or by 0.04 × 10²¹ V/m² where it is small.", "Where the asymmetry is near 1, Vzz's sign and axis say little."]}, "run_times": {"this_property": ["r²SCAN single point with electric field gradients (14 atoms, 770 k-points): 95 s on 4 vCPUs (Intel Xeon).", "r²SCAN single point with electric field gradients on a coarser k-mesh as a check (14 atoms, 336 k-points): 66 s on 4 vCPUs (Intel Xeon).", "r²SCAN single point (14 atoms, 336 k-points): 20 s on 16 vCPUs (AMD EPYC).", "Together these used 16 vCPU-minutes."]}}